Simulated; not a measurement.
{"formula": "Mg2GaSbN4", "space_group": "Pmn2_1", "property": "second-order optical susceptibility", "method": {"name": "r²SCAN perturbation theory to third order, for the electrons at low frequency with the ions held", "program": "The DFT code, with our own scripts for the figures over directions", "known_error": "In our tests on 17 crystals with gaps over 1.5 eV in r²SCAN, a main entry was typically 15% from the one measured with infrared light and at worst 3 times it, in NaNO₂, and small entries were far rougher."}, "notes": ["The response has local fields but no excitons, and keeps r²SCAN's own gap, which is about 1.9 eV on its k-mesh, though a mesh can miss the band edges.", "d is half of χ⁽²⁾, in Voigt's notation with x, y and z along a, b and c. Symmetry, and Kleinman's at low frequency, gives the entries that aren't listed, and all change sign in the inverted crystal.", "A powder's d is Kurtz and Perry's root mean square over orientations, which ignores phase matching. The largest d is a size, without its sign.", "Miller's ratio is the powder's d over the cube of the mean linear susceptibility.", "The values leave out spin–orbit coupling.", "The remaining notes are on the crystal's structure and ground state.", "The gap in r²SCAN is typically 20 to 30% too narrow, by our tests."], "values": {"powder_d_pm_per_V": 1.32, "largest_d_with_pump_and_harmonic_polarised_alike_pm_per_V": 2.35, "light_polarised_for_that_d": "at θ = 54° from z and φ = 90° from x", "d_pm_per_V": {"d32": 2.02, "d33": 0.07, "d31": 0.02}, "refractive_indices_for_light_polarised": {"along a": 2.32, "along b": 2.185, "along c": 2.295}, "miller_ratio_pm_per_V": 0.019}, "structure": {"cell": {"a": 6.55, "b": 5.872, "c": 5.34}, "sites": [["Mg", "4b", 0.2497, 0.1658, 0], ["Ga", "2a", 0, 0.3377, 0.4949], ["Sb", "2a", 0, 0.6579, 0.9945], ["N", "2a", 0, 0.3436, 0.1298], ["N", "2a", 0, 0.6499, 0.6212], ["N", "4b", 0.2482, 0.1757, 0.6063]], "relaxed_in": "r²SCAN", "starting_structure": "a calculated one from the Alexandria database"}, "ground_state": {"method": "r²SCAN", "program": "dft", "energy_above_hull_meV_per_atom": 3, "magnetic_order": "none"}, "run_times": {"this_property": ["r²SCAN DFPT Raman tensors and χ⁽²⁾ with their ground state (16 atoms, 80 k-points, 294-point k-mesh for the density and further k-points of its own for the field's response): 7.4 min on 16 vCPUs (AMD EPYC)."]}}